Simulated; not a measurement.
{"formula": "BeGeP2", "space_group": "I-42d", "property": "doping limits", "method": {"name": "r²SCAN supercells of the charged native defects, at one k-point, corrected for their size, and set against HSE06's band edges", "program": "VASP 6.6.1, with our DFT code for the band edges and the permittivity, and pydefect 0.10.1 for the correction", "known_error": "Where two crystals' limits differed by 0.75 eV or more, the one with the lower value had reached the higher measured carrier density in 26 of 26 p-type pairs, mostly against three oxides, and 36 of 47 n-type ones, and in wide gaps the limits can be too hopeful by 0.7 eV or more."}, "notes": ["The limits are from vacancies of Be, Ge and P; interstitial Be, Ge and P; the antisites P on Be, P on Ge, Be on P, Ge on Be, Be on Ge and Ge on P. Net charges are in brackets, with any spin. With its electrons paired, each is taken at its usual charges, or, if it has none, at growing charges of both signs, up to one that is too great for it, and beyond 4 only as far as its ions' full charges lead. Unpaired electrons are tried where one of those states has a level for them. A listed state needn't be the defect's stable one anywhere in the gap, and at a high charge may include carriers that the host traps beside it. The supercell has 48 atoms, and its images lie 9.7 Å apart. There, at one mean-value k-point, away from Γ, VASP relaxed 69 defect structures with PBEsol, and then, with r²SCAN, each defect's best at each charge that it held. A relaxation stops, often at its first step in the second functional, once it is predicted to gain under 4 meV more in the first or 8 meV in the second, and that gain is counted. One that runs out of steps may have up to 50 meV left. The size correction (after Kumagai and Oba) uses a static permittivity of 10.6 to 10.9 by axis.", "A limit is the Fermi level at which the first of these native defects costs nothing, and says nothing of whether a dopant dissolves or is shallow.", "The remaining notes are on the crystal's structure and ground state.", "The gap in r²SCAN is typically 20 to 30% too narrow, by our tests."], "structure": {"cell": {"a": 5.185, "c": 10.399}, "sites": [["Be", "4a", 0, 0, 0], ["Ge", "4b", 0, 0, 0.5], ["P", "8d", 0.2245, 0.25, 0.125]], "relaxed_in": "r²SCAN", "starting_structure": "a calculated one from the Materials Project"}, "values": {"host_band_gap_eV": 1.62, "p_type_limit_above_valence_band_eV": -0.17, "n_type_limit_below_conduction_band_eV": -0.21, "growth_for_these_limits": "the best for each doping"}, "ground_state": {"method": "r²SCAN", "program": "our DFT code", "energy_above_hull_meV_per_atom": 0, "magnetic_order": "none"}, "notes_on_the_results": {"notes": ["Aligned by the mean electrostatic potential, HSE06's valence-band top lies 0.29 eV below r²SCAN's, and its conduction-band bottom 0.17 eV above r²SCAN's, whose gap is 1.16 eV with the supercell's settings. The chemical potentials are bounded by the crystal's competing phases, calculated in our DFT code with r²SCAN at 0 K. Any lower form of its own formula is ignored.", "p-type limit: −0.17 eV, counted from the valence-band top into the gap, and so inside the band. Only with the Fermi level there would Ge on Be (2+) cost nothing. By HSE06's edges that is too near the edge to tell whether p-type doping is hindered. This is in the growth that favours p-type doping most, with chemical potentials, counted from the elements at 0 K, of −0.23 eV for Be, −0.16 eV for Ge and −0.49 eV for P, in equilibrium with solid BeP₂ from the Materials Project and solid Be₃P₂ (structure by analogy). The limit depends on how stable solid Be₃P₂ really is, for which only a predicted structure was used.", "In that growth, with the Fermi level at the valence-band top, the formation energies, in the order in which the donors would pin it, are 0.34 eV for Ge on Be (2+), 0.26 eV for P on Ge (+), 1.07 eV for interstitial Be (2+), 1.83 eV for P on Be (3+), 3.00 eV for Be on P (3+), 2.11 eV for P on Be (2+, spin 1/2), 2.74 eV for Be on P (2+, spin 1/2), 4.41 eV for interstitial P (3+), 6.13 eV for interstitial Ge (4+), 4.74 eV for interstitial Ge (3+, spin 1/2), 1.72 eV for the P vacancy (+), 3.70 eV for interstitial Ge (2+), 4.05 eV for interstitial P (2+, spin 1/2), 2.43 eV for Be on P (+), 3.02 eV for P on Be (+, spin 1), 3.49 eV for interstitial P (+) and 4.96 eV for interstitial Ge (+, spin 1/2). Where a defect costs more at a greater charge, by these energies it never takes that charge with the Fermi level in the gap. Ge on Be (2+) has 4 P at 2.31 Å, where Be had 4 P at 2.17 Å.", "n-type limit: −0.21 eV, counted from the conduction-band bottom into the gap, and so inside the band. Only with the Fermi level there would Be on Ge (2−) cost nothing. By HSE06's edges that is too near the edge to tell whether n-type doping is hindered. This is in the growth that favours n-type doping most, with chemical potentials, counted from the elements at 0 K, of −1.32 eV for Be, −0.05 eV for Ge and 0.00 eV for P, in equilibrium with elemental P and solid GeP from the Materials Project.", "In that growth, with the Fermi level at the conduction-band bottom, the formation energies, in the order in which the acceptors would pin it, are 0.42 eV for Be on Ge (2−), 0.65 eV for the Be vacancy (2−), 3.77 eV for the Ge vacancy (4−), 0.98 eV for Ge on P (−), 3.20 eV for the Ge vacancy (3−, spin 1/2), 1.32 eV for the Be vacancy (−, spin 1/2), 3.14 eV for the Ge vacancy (2−, spin 1), 5.24 eV for interstitial P (3−), 1.78 eV for Be on Ge (−, spin 1/2), 5.38 eV for Be on P (3−), 4.22 eV for Be on P (2−, spin 1/2), 2.24 eV for the P vacancy (−), 3.33 eV for interstitial P (−), 3.41 eV for the Ge vacancy (−, spin 3/2) and 4.06 eV for Be on P (−). Where a defect costs more at a greater charge, by these energies it never takes that charge with the Fermi level in the gap. Be on Ge (2−) has 4 P at 2.18 Å, where Ge had 4 P at 2.33 Å.", "The P vacancy (3+), the P vacancy (2+), Be on P (5+) and Be on P (4+) are left out, since each doesn't hold that charge here, and takes electrons from the valence band or from distant atoms. The P vacancy (3−), the P vacancy (2−) and interstitial P (2−) are left out, since each doesn't hold that charge here, and gives electrons to the conduction band or to distant atoms. Whether a defect holds a charge was tested only in PBEsol or r²SCAN, so a state that is left out might be held with the Fermi level between r²SCAN's band edge and HSE06's. Both limits lie beyond r²SCAN's own band edges, so such a state could pin the Fermi level sooner. A hole or an electron in a wide orbital that is made of a band's own states is taken to move with that band's edge from r²SCAN to HSE06. The formation energies above include that change, which is 0.58 eV for interstitial Ge (4+), 0.29 eV for interstitial Ge (3+, spin 1/2), 0.17 eV for interstitial Ge (+, spin 1/2), 0.34 eV for interstitial P (3−), 0.34 eV for Be on P (3−) and 0.29 eV for Be on Ge (−, spin 1/2)."]}, "run_times": {"this_property": ["Our DFT code, r²SCAN single point (8 atoms, 75 k-points): 6 s on 4 vCPUs (AMD EPYC).", "Our DFT code, HSE06 single point with band energies (8 atoms, 147 k-points, bands at 1 k-point): 7.2 min on 16 vCPUs (AMD EPYC).", "Our DFT code, r²SCAN single point with band energies (8 atoms, 147 k-points, bands at 4 k-points): 7 s on 4 vCPUs (AMD EPYC).", "Our DFT code, r²SCAN DFPT Γ-point phonons, permittivity and Born charges with their ground state (8 atoms, 147 k-points, further k-points of its own for the field's response): 70 s on 4 vCPUs (Intel Xeon Platinum 8488C).", "pydefect, finite-size charge corrections, 104 runs: 1 to 3 s each on 4 vCPUs, summing to 4.2 min.", "Its runs, timed or not, include those on the perfect crystal, and any on an element, but not those behind its hull of competing phases."]}}